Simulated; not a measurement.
{"formula": "Pb5Zr4TiO15", "space_group": "P1", "property": "surface energy and band edges", "of": {"face": "(-1 1 1)", "terminations": ["3.5 O (out of 6 O), with 4 O at 0.18 Å beneath it as cut", "2.5 O (out of 6 O), with 5 O at 1.29 Å beneath it as cut"]}, "method": {"name": "r²SCAN on a slab", "program": "dft"}, "notes": ["The cut shares one plane's atoms unevenly between the two sides, and a face that ends in a whole plane can have very different values.", "The slab's two sides differ, so its energy and stress are their means, and any pair of numbers is in the order of the terminations.", "The slab is bare and stoichiometric. A learned potential (PET-OMat) chose its cut.", "The values leave out spin–orbit coupling.", "The remaining notes are on the crystal's structure and ground state.", "In a wide-gap oxide of Ti, V, Nb, Ta, Mo or W, the gap in r²SCAN is typically 0 to 15% below the measured edge of absorption, by our tests."], "caution": "Some of these results are doubtful; see the notes after them.", "values": {"mean_surface_energy_J_per_m2": null, "ionisation_energy_eV": null, "electron_affinity_eV": null}, "structure": {"cell": {"a": 5.825, "b": 5.89, "c": 24.029, "alpha": 83.4, "beta": 90.34, "gamma": 59.96}, "sites": [["Pb", "1a", 0, 0, 0], ["Pb", "1a", 0.0568, 0.8181, 0.2904], ["Pb", "1a", 0.1704, 0.603, 0.5921], ["Pb", "1a", 0.2829, 0.4014, 0.898], ["Pb", "1a", 0.3825, 0.2033, 0.1925], ["Pb", "1a", 0.4654, 0.0055, 0.4911], ["Pb", "1a", 0.5763, 0.8034, 0.795], ["Pb", "1a", 0.6695, 0.6128, 0.0954], ["Pb", "1a", 0.7619, 0.404, 0.3856], ["Pb", "1a", 0.8738, 0.2029, 0.6939], ["Zr", "1a", 0.0475, 0.8492, 0.1472], ["Zr", "1a", 0.146, 0.6434, 0.4446], ["Zr", "1a", 0.252, 0.4439, 0.7493], ["Zr", "1a", 0.4387, 0.0493, 0.3431], ["Zr", "1a", 0.5507, 0.8425, 0.6476], ["Zr", "1a", 0.6589, 0.6446, 0.9517], ["Zr", "1a", 0.8461, 0.2439, 0.5459], ["Zr", "1a", 0.9531, 0.0431, 0.8506], ["Ti", "1a", 0.3514, 0.2534, 0.0488], ["Ti", "1a", 0.7457, 0.4535, 0.2441], ["O", "1a", 0.0075, 0.3999, 0.0098], ["O", "1a", 0.0494, 0.4025, 0.5046], ["O", "1a", 0.0565, 0.9001, 0.5018], ["O", "1a", 0.0794, 0.7062, 0.805], ["O", "1a", 0.1003, 0.2053, 0.2906], ["O", "1a", 0.1144, 0.1938, 0.7932], ["O", "1a", 0.1838, 0.0029, 0.6066], ["O", "1a", 0.2332, 0.0059, 0.1021], ["O", "1a", 0.236, 0.4917, 0.1025], ["O", "1a", 0.2819, 0.2985, 0.4009], ["O", "1a", 0.3147, 0.7889, 0.3877], ["O", "1a", 0.3374, 0.7839, 0.8954], ["O", "1a", 0.4074, 0.5973, 0.2025], ["O", "1a", 0.4556, 0.6014, 0.708], ["O", "1a", 0.4641, 0.0968, 0.7056], ["O", "1a", 0.4781, 0.9216, 0.0047], ["O", "1a", 0.5013, 0.4023, 0.0004], ["O", "1a", 0.5312, 0.3875, 0.4886], ["O", "1a", 0.5855, 0.2047, 0.8101], ["O", "1a", 0.6295, 0.2122, 0.2991], ["O", "1a", 0.6346, 0.6964, 0.2961], ["O", "1a", 0.6763, 0.5018, 0.603], ["O", "1a", 0.712, 0.9907, 0.5895], ["O", "1a", 0.707, 1.0014, 0.0952], ["O", "1a", 0.7881, 0.8005, 0.3994], ["O", "1a", 0.8536, 0.7967, 0.9083], ["O", "1a", 0.8512, 0.2954, 0.9095], ["O", "1a", 0.8807, 0.1157, 0.2015], ["O", "1a", 0.9049, 0.5947, 0.1955], ["O", "1a", 0.9396, 0.5856, 0.6906]], "relaxed_in": "r²SCAN", "starting_structure": "a calculated one from the Materials Project", "slab": {"atoms": 300, "thickness_A": 17.6, "surface_cell": {"a": 10.15, "b": 24.07, "gamma": 98.6}}}, "ground_state": {"method": "r²SCAN", "program": "dft", "energy_above_hull_meV_per_atom": 35, "magnetic_order": "none"}, "notes_on_the_results": {"notes": ["As cut, the slab has an electric field inside, from a polar cut or from charge that passes between its sides, and it wasn't relaxed. Another termination of this face needn't have one. Such a field tilts a slab's levels, and makes its energy depend on its thickness. So its figures are unreliable, and none is given as a value.", "The cut breaks 7.5 Pb–O (2.44 to 2.78 Å), 7.5 Zr–O (2.02 to 2.25 Å) and 0.8 Ti–O (2.06 Å) bonds per nm², besides 2.1 Pb–O (2.80 to 3.01 Å) contacts, for the two new faces together."], "on_the_method": {"known_error": "None applies, since it gives no value."}}, "run_times": {"this_property": ["The learned potential PET-OMat, first guess at the structure, which DFT may not use (50 atoms): 18 s on 4 vCPUs (AMD EPYC).", "The learned potential PET-OMat, screening and relaxations of candidate slabs, 11 runs: from 11 s (at most 128 atoms) to 24 min (at most 200 atoms, 20 faces) on 16 vCPUs, summing to 54 min.", "r²SCAN single point, 24 runs: from 33 s (50 atoms, 24 k-points) to 17 min (100 atoms, 100 k-points, cell with vacuum) on 16 vCPUs, summing to 2.2 h.", "r²SCAN single point, 10 runs (cell with vacuum): from 13 min (250 atoms, 20 k-points) to 40 min (300 atoms, 18 k-points) on 32 vCPUs (Intel Xeon), summing to 4.3 h.", "r²SCAN single point with band energies (50 atoms, 16 k-points, bands at 1 k-point): 48 s on 16 vCPUs (Intel Xeon).", "HSE06 single point with band energies (50 atoms, 16 k-points, bands at 4 k-points): 2.1 min on 32 vCPUs (Intel Xeon).", "Together these used 187 vCPU-hours.", "These runs were for 11 cuts of its faces together."]}}